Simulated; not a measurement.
{"series": "Bi through openings in monolayer 1H-MoSe₂", "what_changes": "the opening", "about": "These values are gathered from the members' own records, and the series may have further members that aren't given here. A pair of members is compared in the methods that have both. The methods disagree on it if two put it in opposite orders, each by more than any stated margin, and it's otherwise too close to tell if one is within that margin. Signs are counted likewise. A percentage is null where the mean size is within the margin. Agreement between methods doesn't show that they're right.", "quantities": [{"quantity": "the barrier for one neutral atom to pass through, from where it lands on the upper face (0 where it falls into the opening; a low one can hide a deep trap, as it leaves out the energy to get away), in eV", "methods_and_checks": ["Plane-wave PAW DFT in our DFT code, on a neutral, free-standing sheet. r²SCAN+rVV10 (in TaS₂ and NbS₂, rev-vdW-DF2) relaxed the minima and paths, which the learned potential PET-MAD-S 1.6 proposed, and the other functionals are single points at its structures. The barriers are unchecked, as we found no measured one for a metal's passage through a known opening. Against related measurements, mostly on supported sheets or bulk crystals, r²SCAN+rVV10 missed two of our marks. Taking a top under the free atom's energy plus 0.3 eV as passable, it gave 4 of 5 reported outcomes (3 of them inferred with DFT's help), but not the only one that was blocked, Au at bilayer silica. For K on graphene it gave a binding 46% (0.46 eV) stronger, and a height just over 7% lower, than those on graphite, against marks of 25% and 7%. It met our marks on 6 bond lengths in graphene's holes (1.2% off on average; 4 are EXAFS fits of N-doped carbon powders) and on adatoms' sites and magnetism (5 of 6 right, but not Co's site). The search can miss a lower path or minimum. A second one, with other random starts and twice the effort, moved 5 of 58 random cases' barriers by over 0.1 eV: one down by 0.4 eV (53%), and four up by 8 to 14%. Another learned potential led DFT to a barrier over 0.1 eV lower in 2 of 27 (by 4 to 5%), and to such a deeper minimum in 1 of 28 (by 7% of its binding). Cells about twice as large moved 10 barriers by 0.05 eV on average (1.5% of their mean, but 45% of the smallest), and their binding energies by up to 7%, though the cases that depend most on the k-mesh weren't among them. In 4 cases VASP, on the same structures, differed by up to 0.02 eV in the barrier (at most 8%) and up to 0.13 eV in the binding energy (29% of that one)."], "members": [{"member": "O in place of one Se of the upper face", "note": "In r²SCAN+rVV10 the cell's moment is 3 μB at the upper landing and 1 at the top, so the barrier assumes that the spin changes freely on the way.", "r²SCAN+rVV10": 5.38, "HSE06+rVV10": 4.66, "rev-vdW-DF2": 4.98}, {"member": "no defect", "note": "In r²SCAN+rVV10 the cell's moment is 3 μB at the upper landing and 1 at the top, so the barrier assumes that the spin changes freely on the way.", "r²SCAN+rVV10": 5.8, "HSE06+rVV10": 5.13, "rev-vdW-DF2": 5.33, "RPBE": 6.0}, {"member": "one Mo vacancy", "note": "A trap lies on the path, out of which the atom has to climb about 2.3 eV in r²SCAN+rVV10, more than the barrier from above. In r²SCAN+rVV10 the cell's moment is 3 μB at the upper landing and 1 at the top, so the barrier assumes that the spin changes freely on the way. In r²SCAN+rVV10 the opening holds the atom 3.2 eV more tightly than the perfect sheet does, so getting away costs more than passing.", "r²SCAN+rVV10": 1.29, "HSE06+rVV10": 1.22, "rev-vdW-DF2": 1.23, "RPBE": 1.38}, {"member": "one Se vacancy in the upper face", "note": "The program couldn't confirm that the top is a first-order saddle.", "r²SCAN+rVV10": 6.97, "HSE06+rVV10": 6.77, "rev-vdW-DF2": 6.75, "RPBE": 6.67}, {"member": "two Se vacancies, one in each face and as close as they can be", "r²SCAN+rVV10": 2.47, "HSE06+rVV10": 2.03, "rev-vdW-DF2": 2.55, "RPBE": 2.77}, {"member": "a vacancy of one Mo and three of its Se neighbours (cut from the upper face)", "note": "In r²SCAN+rVV10 the opening holds the atom 2.2 eV more tightly than the perfect sheet does, so getting away costs more than passing.", "r²SCAN+rVV10": 1.35, "HSE06+rVV10": 1.22, "rev-vdW-DF2": 1.32, "RPBE": 1.24}, {"member": "two neighbouring empty Se columns", "note": "In r²SCAN+rVV10 the opening holds the atom 2.7 eV more tightly than the perfect sheet does, so getting away costs more than passing.", "r²SCAN+rVV10": 1.94, "HSE06+rVV10": 1.32, "rev-vdW-DF2": 2.04, "RPBE": 2.45}, {"member": "a vacancy of one Mo and all its six Se neighbours", "note": "From above the atom relaxes as far as it does from below, so no barrier was found on the way in. What holds it back is the depth of its minimum. In r²SCAN+rVV10 the opening holds the atom 5.4 eV more tightly than the perfect sheet does, so getting away costs more than passing. ", "r²SCAN+rVV10": 0.0}]}, {"quantity": "the atom's binding energy in the deepest minimum that was found at the opening with the sheet's atoms in their places, from the free atom (positive where it binds), in eV", "methods_and_checks": ["Plane-wave PAW DFT in our DFT code, on a neutral, free-standing sheet. r²SCAN+rVV10 (in TaS₂ and NbS₂, rev-vdW-DF2) relaxed the minima and paths, which the learned potential PET-MAD-S 1.6 proposed, and the other functionals are single points at its structures. The barriers are unchecked, as we found no measured one for a metal's passage through a known opening. Against related measurements, mostly on supported sheets or bulk crystals, r²SCAN+rVV10 missed two of our marks. Taking a top under the free atom's energy plus 0.3 eV as passable, it gave 4 of 5 reported outcomes (3 of them inferred with DFT's help), but not the only one that was blocked, Au at bilayer silica. For K on graphene it gave a binding 46% (0.46 eV) stronger, and a height just over 7% lower, than those on graphite, against marks of 25% and 7%. It met our marks on 6 bond lengths in graphene's holes (1.2% off on average; 4 are EXAFS fits of N-doped carbon powders) and on adatoms' sites and magnetism (5 of 6 right, but not Co's site). The search can miss a lower path or minimum. A second one, with other random starts and twice the effort, moved 5 of 58 random cases' barriers by over 0.1 eV: one down by 0.4 eV (53%), and four up by 8 to 14%. Another learned potential led DFT to a barrier over 0.1 eV lower in 2 of 27 (by 4 to 5%), and to such a deeper minimum in 1 of 28 (by 7% of its binding). Cells about twice as large moved 10 barriers by 0.05 eV on average (1.5% of their mean, but 45% of the smallest), and their binding energies by up to 7%, though the cases that depend most on the k-mesh weren't among them. In 4 cases VASP, on the same structures, differed by up to 0.02 eV in the barrier (at most 8%) and up to 0.13 eV in the binding energy (29% of that one)."], "members": [{"member": "O in place of one Se of the upper face", "r²SCAN+rVV10": 0.51, "HSE06+rVV10": 0.56, "rev-vdW-DF2": 0.56, "RPBE": -0.06}, {"member": "no defect", "r²SCAN+rVV10": 0.33, "HSE06+rVV10": 0.39, "rev-vdW-DF2": 0.39, "RPBE": -0.04}, {"member": "one Mo vacancy", "r²SCAN+rVV10": 3.49, "HSE06+rVV10": 4.36, "rev-vdW-DF2": 3.62, "RPBE": 2.5}, {"member": "one Se vacancy in the upper face", "note": "The program couldn't confirm that the top is a first-order saddle.", "r²SCAN+rVV10": 3.12, "HSE06+rVV10": 3.7, "rev-vdW-DF2": 3.29, "RPBE": 2.23}, {"member": "two Se vacancies, one in each face and as close as they can be", "r²SCAN+rVV10": 2.58, "HSE06+rVV10": 3.13, "rev-vdW-DF2": 2.77, "RPBE": 1.77}, {"member": "a vacancy of one Mo and three of its Se neighbours (cut from the upper face)", "r²SCAN+rVV10": 2.54, "HSE06+rVV10": 3.03, "rev-vdW-DF2": 2.76, "RPBE": 1.75}, {"member": "two neighbouring empty Se columns", "r²SCAN+rVV10": 2.99, "HSE06+rVV10": 3.44, "rev-vdW-DF2": 3.28, "RPBE": 2.28}, {"member": "a vacancy of one Mo and all its six Se neighbours", "r²SCAN+rVV10": 5.77, "HSE06+rVV10": 5.87, "rev-vdW-DF2": 6.12, "RPBE": 5.2}], "agreement": {"margin": 0.1, "all methods": {"on_each_member's_sign": {"agree": 6, "disagree": 0, "too_close_to_tell": 2}, "on_each_pair's_order": {"agree": 25, "disagree": 0, "too_close_to_tell": 3}}, "HSE06+rVV10 against r²SCAN+rVV10": {"on_each_member's_sign": {"agree": 8, "disagree": 0}, "on_each_pair's_order": {"agree": 27, "disagree": 0, "too_close_to_tell": 1}, "mean_difference": 0.394, "mean_absolute_difference_as_percent_of_the_mean_size": 14.8, "mean_absolute_difference_in_changes_between_members_as_percent_of_their_mean_size": 17.6}, "rev-vdW-DF2 against r²SCAN+rVV10": {"on_each_member's_sign": {"agree": 8, "disagree": 0}, "on_each_pair's_order": {"agree": 26, "disagree": 0, "too_close_to_tell": 2}, "mean_difference": 0.182, "mean_absolute_difference_as_percent_of_the_mean_size": 6.8, "mean_absolute_difference_in_changes_between_members_as_percent_of_their_mean_size": 6.4}, "RPBE against r²SCAN+rVV10": {"on_each_member's_sign": {"agree": 6, "disagree": 0, "too_close_to_tell": 2}, "on_each_pair's_order": {"agree": 25, "disagree": 0, "too_close_to_tell": 3}, "mean_difference": -0.713, "mean_absolute_difference_as_percent_of_the_mean_size": 26.7, "mean_absolute_difference_in_changes_between_members_as_percent_of_their_mean_size": 12.2}}}]}